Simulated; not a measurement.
{"material": "P-31m Ta₂N(11-2-1) on P4₂/mnm RuO₂(101)", "family": "joints between two conductors", "design": {"substrate": "RuO2", "film": "Ta2N", "fit": 1}, "method": "One abrupt interface between two stoichiometric slabs in vacuum, at 0 K, with the film strained to the substrate. Indices are on the axes of each space group's standard setting. Each crystal was relaxed beforehand in r²SCAN+rVV10 in VASP. The learned potential PET-MAD ranked its faces and endings, and with D3 chose the arrangement, and but for magnetic metals and some other magnets set the film's thinning and inner displacements and each slab's far face, which DFT holds as they are. r²SCAN+rVV10 in our DFT code (PAW, 480 eV, dipole correction) relaxed up to 6 Å on each side of the interface, and the same atoms of each slab alone, for up to three pairs of endings. The values are those of the pair with the highest work of separation less the cost of its two cuts, which is the potential's less what the bare slabs gain in DFT.", "check_against_measurements": {"summary": "The works were compared with published values for 30 pairs. The 6 pairs of solid elements, whose values rest on estimated surface energies, were 0.27 J/m² off (root mean square), but the 24 of a metal on a carbide, nitride or boride, mostly measured as liquid drops and then raised by 28% (the median by which the solid metals' calculated surface energies exceed their liquids' measured surface tensions), were 1.3 J/m² too high on average, and their differences hardly beat predicting none (1.15 against 1.26 J/m²). The work functions of 41 faces, nearly all of elements, were 0.31 eV off, and 0.11 eV too low on average. Works between other compounds, and the distance, are unchecked. About a fifth of the library was added after this comparison: most of its magnets, ordered alloys and semimetals, every crystal of over 24 atoms, and those with Pr, Nd or a noble gas.", "properties": {"work of separation": {"bar": "missed, with an error in a change of 1.18 J/m², against a bar of 0.45 and 1.44 for predicting no change", "least_change_taken_as_resolved": "1.45 J/m²"}, "contact potential": {"bar": "missed, with an error in a change of 0.41 eV, against a bar of 0.30 and 0.82 for predicting no change", "least_change_taken_as_resolved": "0.45 eV"}}}, "warnings": ["Nothing tests how far the two crystals would react in time, or whether this interface could be grown. Other faces, endings or oxygen contents can give very different values."], "substrate": {"formula": "RuO2", "space_group": "P4_2/mnm", "lattice_lengths_A": [4.469, 4.469, 3.11], "face": "(101)", "cells_in_the_ending": 1, "outer_planes_before_relaxing": "O₂, Ru₂ at 0.8 Å, O₂ at 1.6 Å, O₂ at 2.6 Å", "on_the_relaxed_bare_face": "each element's outermost atom lies at a depth of 0.0 Å for O and 0.7 Å for Ru", "bare_work_function_eV": 5.34}, "film": {"formula": "Ta2N", "space_group": "P-31m", "lattice_lengths_A": [5.279, 5.279, 4.923], "face": "(11-2-1)", "cells_in_the_ending": 1, "outer_planes_before_relaxing": "Ta₃N₂, Ta₃ at 0.4 Å, N at 1.3 Å, Ta₃N₂ at 2.4 Å", "on_the_relaxed_bare_face": "each element's outermost atom lies at a depth of 0.0 Å for N and 0.1 Å for Ta", "note": "The lattice lengths are the unstrained crystal's, and the bare levels the strained film's.", "bare_work_function_eV": 4.26}, "fit": "1 cell of Ta₂N(11-2-1) on 2 of RuO₂(101), with [2-1-13] along [1-1-1], in 48.7 Å² and 105 atoms; the film is strained by −2.3% and −2.5% in the plane and +1.8% along its normal", "values": {"work_of_separation_J_per_m2": 4.4, "shortest_distance_across_A": 1.89, "contact_potential_eV": -1.09}, "standard_errors": {}, "definitions": {"work_of_separation_J_per_m2": "The energy to part the interface into two relaxed slabs, with the film still strained.", "shortest_distance_across_A": "The shortest distance between an atom of the substrate and one of the film.", "contact_potential_eV": "The film's work function less the substrate's, on the bare faces that join."}, "search": ["the learned potential PET-MAD, with D3's dispersion, relaxed 32 placings of 2 pairs of endings, and has a work of separation of 4.57 J/m² for this one", "RuO₂ ends, before relaxing and in one cell of its face, in O₂, Ru₂ at 0.8 Å, O₂ at 1.6 Å, O₂ at 2.6 Å", "Ta₂N ends, before relaxing and in one cell of its face, in Ta₃N₂, Ta₃ at 0.4 Å, N at 1.3 Å, Ta₃N₂ at 2.4 Å"], "other_endings": ["in the same DFT with Ta₂N ending in N, Ta₃N₂ at 1.1 Å, Ta₃ at 1.3 Å, N at 2.3 Å, which ranks 0.85 J/m² behind: contact potential −1.20 eV and work of separation 3.55 J/m², with a bare work function of 4.15 eV for Ta₂N and Ta–O nearest across (its joined cell's furthest atom, of Ta, moved 0.49 Å)"], "bonding": "shortest distance across 1.89 Å (Ta–O, the film's atom first); contacts within 1.17 times their covalent radii and 0.7 Å of both atoms' shortest: Ta–O 12.3 per nm² at 1.89–2.18 Å, Ta–Ru 4.1 per nm² at 2.61–2.80 Å", "structure": {"cell_A": [[4.469, 5.444, 0.0], [-4.469, 5.444, 0.0], [0.0, 0.0, 38.4]], "symbols": "O O Ru Ru O O O O Ru Ru O O O O Ru Ru O O O O Ru Ru O O O O Ru Ru O O O O Ru Ru O O O O Ru Ru O O O O Ru Ru O O O O Ru Ru O O O O Ru Ru O O N Ta Ta Ta N N Ta Ta Ta N Ta Ta Ta N N Ta Ta Ta N Ta Ta Ta N N Ta Ta Ta N Ta Ta Ta N N Ta Ta Ta N Ta Ta Ta N N Ta Ta Ta", "substrate_atoms": 60, "positions_from_the_learned_potential_A": [[-3.17, 5.89, 7.26], [0.94, 3.17, 7.27], [0.12, 1.68, 8.0], [2.12, 4.4, 8.0], [-1.33, 8.21, 8.75], [-0.9, 5.49, 8.75], [1.37, 4.21, 9.76], [0.86, 1.49, 9.76], [-0.02, 5.33, 10.51], [-2.21, 8.05, 10.52], [-1.37, 6.45, 11.31], [-0.86, 9.18, 11.31], [1.36, 2.43, 12.29], [0.87, 5.16, 12.29], [0.0, 3.55, 13.07], [-2.23, 6.28, 13.07], [3.1, 4.68, 13.86], [-0.86, 7.4, 13.86], [-3.11, 6.09, 14.83], [0.86, 3.38, 14.83], [-0.03, 1.77, 15.63], [2.21, 4.54, 15.61], [-1.41, 8.36, 16.36], [-0.84, 5.63, 16.39], [1.32, 4.36, 17.37], [0.85, 1.54, 17.35], [0.07, 10.8, 18.2], [2.13, 2.75, 18.04], [-1.43, 6.63, 18.76], [-1.07, 9.38, 18.92], [1.3, 5.89, 7.26], [0.94, 8.61, 7.27], [0.12, 7.12, 8.0], [-2.35, 4.4, 8.0], [-1.33, 2.77, 8.75], [3.57, 5.49, 8.75], [-3.1, 4.21, 9.76], [0.86, 6.93, 9.76], [-0.02, 10.78, 10.51], [2.25, 8.05, 10.52], [3.1, 6.45, 11.31], [-0.86, 3.73, 11.31], [1.36, 7.88, 12.29], [-3.6, 5.16, 12.29], [-0.0, 9.0, 13.07], [2.23, 6.28, 13.07], [-1.36, 4.68, 13.85], [-0.87, 1.96, 13.85], [1.37, 6.12, 14.84], [0.87, 8.83, 14.84], [-0.0, 7.23, 15.65], [-2.2, 4.51, 15.63], [-1.33, 2.92, 16.39], [3.59, 5.64, 16.41], [-3.09, 4.29, 17.37], [0.91, 7.05, 17.41], [0.08, 5.51, 18.3], [-2.25, 2.77, 18.24], [3.24, 6.65, 19.11], [-1.03, 4.01, 19.3], [-1.19, 5.49, 31.14], [-1.18, 3.69, 30.28], [0.31, 9.1, 30.2], [1.78, 3.66, 30.2], [1.8, 7.65, 30.32], [0.29, 2.2, 30.31], [3.28, 6.18, 29.88], [-2.69, 6.16, 30.0], [0.31, 6.16, 30.0], [3.28, 4.3, 28.9], [-1.19, 7.82, 28.0], [0.3, 2.37, 27.97], [1.8, 7.81, 27.97], [-2.66, 6.34, 27.8], [0.29, 6.34, 27.8], [-1.19, 4.85, 27.62], [1.78, 4.88, 27.58], [0.31, 10.32, 27.58], [-1.19, 3.0, 26.59], [3.29, 6.59, 25.6], [0.31, 6.6, 25.61], [-2.67, 6.59, 25.61], [1.79, 5.12, 25.4], [-4.16, 5.11, 25.4], [-1.19, 9.09, 25.21], [-2.67, 3.63, 25.21], [0.3, 3.62, 25.2], [-1.19, 7.2, 24.25], [-1.19, 5.33, 23.23], [-4.14, 5.35, 23.21], [1.79, 5.37, 23.21], [-2.66, 3.87, 22.97], [0.3, 3.88, 23.0], [-1.18, 2.38, 22.78], [1.79, 2.39, 22.88], [0.32, 7.84, 22.92], [3.28, 5.92, 21.81], [3.3, 4.04, 20.9], [0.31, 4.09, 20.84], [-2.65, 4.04, 20.72], [1.75, 2.58, 20.59], [0.31, 8.01, 20.78], [-1.16, 6.58, 20.65], [1.74, 6.59, 20.44], [0.33, 1.13, 20.5]], "relaxed_positions_A": [[-3.17, 5.89, 7.26], [0.94, 3.17, 7.27], [0.12, 1.68, 8.0], [2.12, 4.4, 8.0], [-1.33, 8.21, 8.75], [-0.9, 5.49, 8.75], [1.37, 4.21, 9.76], [0.86, 1.49, 9.76], [-0.02, 5.33, 10.51], [-2.21, 8.05, 10.52], [-1.37, 6.45, 11.31], [-0.86, 9.18, 11.31], [1.36, 2.43, 12.29], [0.87, 5.16, 12.29], [0.0, 3.55, 13.07], [-2.23, 6.28, 13.07], [3.09, 4.67, 13.84], [-0.86, 7.4, 13.86], [-3.11, 6.1, 14.85], [0.85, 3.38, 14.84], [-0.03, 1.75, 15.63], [2.19, 4.52, 15.6], [-1.43, 8.36, 16.36], [-0.82, 5.63, 16.36], [1.33, 4.37, 17.41], [0.82, 1.53, 17.38], [0.06, 10.77, 18.22], [2.12, 2.74, 18.05], [-1.48, 6.55, 18.68], [-1.06, 9.35, 18.91], [1.3, 5.89, 7.26], [0.94, 8.61, 7.27], [0.12, 7.12, 8.0], [-2.35, 4.4, 8.0], [-1.33, 2.77, 8.75], [3.57, 5.49, 8.75], [-3.1, 4.21, 9.76], [0.86, 6.93, 9.76], [-0.02, 10.78, 10.51], [2.25, 8.05, 10.52], [3.1, 6.45, 11.31], [-0.86, 3.73, 11.31], [1.36, 7.88, 12.29], [-3.6, 5.16, 12.29], [0.0, 9.0, 13.07], [2.23, 6.28, 13.07], [-1.36, 4.68, 13.85], [-0.88, 1.95, 13.84], [1.36, 6.13, 14.85], [0.88, 8.84, 14.86], [0.01, 7.24, 15.64], [-2.19, 4.52, 15.63], [-1.3, 2.93, 16.4], [3.57, 5.63, 16.38], [-3.07, 4.3, 17.39], [0.89, 7.09, 17.43], [0.11, 5.53, 18.3], [-2.28, 2.78, 18.25], [3.27, 6.68, 19.11], [-1.01, 4.02, 19.29], [-1.2, 5.46, 31.09], [-1.19, 3.66, 30.23], [0.3, 9.08, 30.15], [1.77, 3.63, 30.15], [1.79, 7.62, 30.27], [0.28, 2.17, 30.27], [3.27, 6.15, 29.83], [-2.69, 6.14, 29.95], [0.31, 6.14, 29.96], [3.27, 4.27, 28.86], [-1.19, 7.8, 27.96], [0.29, 2.34, 27.92], [1.79, 7.78, 27.92], [-2.67, 6.31, 27.75], [0.28, 6.32, 27.75], [-1.19, 4.82, 27.57], [1.77, 4.86, 27.53], [0.31, 10.3, 27.53], [-1.2, 2.98, 26.55], [3.28, 6.56, 25.56], [0.3, 6.57, 25.56], [-2.68, 6.56, 25.56], [1.78, 5.09, 25.35], [-4.17, 5.09, 25.36], [-1.2, 9.07, 25.17], [-2.68, 3.61, 25.18], [0.28, 3.61, 25.16], [-1.2, 7.19, 24.21], [-1.21, 5.33, 23.2], [-4.17, 5.34, 23.19], [1.78, 5.36, 23.19], [-2.66, 3.87, 22.95], [0.28, 3.87, 22.97], [-1.21, 2.37, 22.78], [1.79, 2.41, 22.85], [0.3, 7.84, 22.88], [3.26, 5.93, 21.76], [3.3, 4.02, 20.92], [0.31, 4.12, 20.81], [-2.66, 4.07, 20.71], [1.73, 2.62, 20.56], [0.31, 8.03, 20.77], [-1.17, 6.61, 20.55], [1.75, 6.61, 20.41], [0.36, 1.1, 20.51]], "largest_force_eV_per_A": 0.058}, "run_times": ["structure search with the learned potential PET-MAD and D3 (105 atoms): 230 s on 16 vCPUs (AMD EPYC).", "r²SCAN+rVV10 relaxation of a slab in our DFT code, 5 runs (45 to 105 atoms): 47 to 165 s each on 16 vCPUs (AMD EPYC, Intel Xeon).", "r²SCAN+rVV10 single point of a slab in our DFT code, 5 runs (45 to 105 atoms): 35 to 567 s each on 16 vCPUs (AMD EPYC, Intel Xeon)."]}